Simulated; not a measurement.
{"formula": "AgTeS2O8", "space_group": "C2/m", "property": "orbital make-up of the electronic states", "method": {"name": "r²SCAN+rVV10, with Löwdin's projections of the states", "program": "our DFT code", "known_error": "In our tests on 61 crystals, our DFT code and VASP agreed within 0.05 eV on a centre and 1 point on a share nine times in ten, but another choice of orbitals often changes a share by 10 to 60% of itself, and typically moves a centre by 0.1 eV, or by 0.3 for an early metal's d and 0.7 for a metal's p."}, "notes": ["Our DFT code projects the states on free atoms' orbitals, made orthogonal by Löwdin's method, and our own script averages over energy, so counts and shares are approximate.", "A shell's centre is the mean energy of the middle 80% of its filled states, over all its element's atoms, and its marks are the means around their 10% and 90% points. Its count includes its share of the bonds, so a formally empty shell has one too.", "What a shell has below the lowest energy that is counted, as in the 2s bands of N, O and F, is left out, so its count can be short.", "Energies are from the valence-band top, and states are counted down to −12 eV, or −17 for Te 5s. A shell may have gaps between its marks, so its centre is a mean and needn't be a level. Weight in a distant band can pull a mark far out, and the centre too.", "The shares of the highest filled and the lowest empty state are means over any states that are degenerate with them. Those within 0.3 eV can differ, since a flatter band nearby can outweigh that state.", "The rest of the states lies in shells that aren't named, such as most elements' outer s, or in no orbital, as between the atoms. Most metals' empty p shells aren't projected on, so their neighbours' counts and shares take in part of that weight.", "These states are calculated without spin–orbit coupling, which would split Te 5p.", "The remaining notes are on the crystal's structure and ground state.", "With spin–orbit coupling a gap in r²SCAN+rVV10 is usually too narrow, so it needn't be nearer the real one than the gap without.", "r²SCAN+rVV10 can choose the wrong magnetic order, or give one to a crystal that really has none."], "caution": "The crystal's structure or ground state is in some doubt; see the notes after the results.", "structure": {"cell": {"a": 8.464, "b": 5.215, "c": 7.632, "beta": 100.72}, "sites": [["Ag", "2a", 0, 0, 0], ["Te", "2c", 0, 0, 0.5], ["S", "4i", 0.3903, 0, 0.2511], ["O", "4i", 0.2988, 0, 0.0719], ["O", "4i", 0.3021, 0, 0.3973], ["O", "8j", -0.0022, 0.2659, 0.7261]], "relaxed_in": "r²SCAN+rVV10", "starting_structure": "a calculated one from the Alexandria database"}, "values": {"filled_shells": {"Ag 4d": {"electrons_per_atom": 9.9, "centre_eV": -0.96, "lower_mark_eV": -2.5, "upper_mark_eV": -0.2}, "Te 5s": {"electrons_per_atom": 1.9, "centre_eV": -10.12, "lower_mark_eV": -13.0, "upper_mark_eV": -2.4}, "Te 5p": {"electrons_per_atom": 2.2, "centre_eV": -4.16, "lower_mark_eV": -9.5, "upper_mark_eV": -0.3}, "S 3p": {"electrons_per_atom": 1.2, "centre_eV": -7.21, "lower_mark_eV": -8.5, "upper_mark_eV": -4.3}, "O 2p": {"electrons_per_atom": 4.8, "centre_eV": -4.16, "lower_mark_eV": -8.0, "upper_mark_eV": -1.6}}, "shares_within_0.3_eV_of_the_valence_band_top_percent": {"Ag 4d": 60, "O 2p": 26, "Te 5p": 10, "S 3p": 1, "the rest": 3}, "shares_within_0.3_eV_of_the_conduction_band_bottom_percent": {"Te 5p": 79, "O 2p": 14, "S 3p": 1, "Ag 4d": 1, "the rest": 5}, "shares_of_the_highest_filled_state_percent": {"Ag 4d": 53, "O 2p": 35, "Te 5p": 8, "Te 5s": 1, "the rest": 2}, "shares_of_the_lowest_empty_state_percent": {"Te 5p": 82, "O 2p": 13, "S 3p": 1, "the rest": 4}}, "ground_state": {"method": "r²SCAN+rVV10", "program": "our DFT code", "energy_above_hull_meV_per_atom": 104, "magnetic_order": "antiferromagnetic"}, "notes_on_the_results": {"notes": ["The remaining notes are on the crystal's structure and ground state.", "The crystal's relaxation moved far from the starting structure.", "The crystal's strongest bonds, judged by their lengths, formed layers before its relaxation, and now form a three-dimensional network.", "Where a spin is spread over several atoms, as here, the gap in r²SCAN+rVV10 was typically about half of HSE06's in our tests."]}, "run_times": {"this_property": ["Our DFT code, r²SCAN+rVV10 single point with density of states (24 atoms, 60 k-points, 672-point k-mesh for the density of states, spin-polarised): 2.8 min on 16 vCPUs (AMD EPYC)."]}}